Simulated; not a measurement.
{"series": "Loss of X from Ge(OH)2X2 as a radical, in the gas", "what_changes": "the ligand X", "about": "These values are gathered from the members' own records, and the series may have further members that aren't given here. A pair of members is compared in the methods that have both. The methods disagree on it if two put it in opposite orders, each by more than any stated margin, and it's otherwise too close to tell if one is within that margin. Signs are counted likewise. A percentage is null where the mean size is within the margin. Agreement between methods doesn't show that they're right.", "quantities": [{"quantity": "the reaction's enthalpy at 298 K, in kJ/mol", "methods_and_checks": ["Single points, in Gaussian bases, on PBE0-D3(BJ) structures, with shared vibrational and spin–orbit terms. CCSD(T) is in a triple-zeta basis, with MP2's correction to quadruple zeta. A member may never have been made. The check that follows covers only the members that are marked as within it. On 36 measured main-group bond enthalpies (nearly all to H, halogens or alkyls, and none of them to Ga or In), ωB97M-V is off by a mean of 10 kJ/mol (3.1%), and passes the marks that were set beforehand."], "members": [{"member": "GeMe2(OH)2 (X = Me)", "note": "It's within the check.", "ωB97M-V": 334.9, "PBE0-D3(BJ)": 326.2, "r²SCAN-D4": 306.7, "ωB97M(2)": 343.1, "CCSD(T)": 342.0}, {"member": "GeF2(OH)2 (X = F)", "note": "It's within the check.", "ωB97M-V": 522.4, "PBE0-D3(BJ)": 510.9, "r²SCAN-D4": 515.8, "ωB97M(2)": 529.7, "CCSD(T)": 537.3}, {"member": "GeCl2(OH)2 (X = Cl)", "note": "It's within the check.", "ωB97M-V": 386.3, "PBE0-D3(BJ)": 382.4, "r²SCAN-D4": 378.7, "ωB97M(2)": 391.9, "CCSD(T)": 391.1}, {"member": "Ge(NMe2)2(OH)2 (X = NMe2, dimethylamido)", "ωB97M-V": 304.4, "PBE0-D3(BJ)": 287.0, "r²SCAN-D4": 264.3, "ωB97M(2)": 316.0, "CCSD(T)": 320.4}], "agreement": {"margin": 4.0, "all methods": {"on_each_member's_sign": {"agree": 4, "disagree": 0}, "on_each_pair's_order": {"agree": 6, "disagree": 0}}, "PBE0-D3(BJ) against ωB97M-V": {"on_each_member's_sign": {"agree": 4, "disagree": 0}, "on_each_pair's_order": {"agree": 6, "disagree": 0}, "mean_difference": -10.4, "mean_absolute_difference_as_percent_of_the_mean_size": 2.7, "mean_absolute_difference_in_changes_between_members_as_percent_of_their_mean_size": 6.1}, "r²SCAN-D4 against ωB97M-V": {"on_each_member's_sign": {"agree": 4, "disagree": 0}, "on_each_pair's_order": {"agree": 6, "disagree": 0}, "mean_difference": -20.6, "mean_absolute_difference_as_percent_of_the_mean_size": 5.3, "mean_absolute_difference_in_changes_between_members_as_percent_of_their_mean_size": 17.2}, "ωB97M(2) against ωB97M-V": {"on_each_member's_sign": {"agree": 4, "disagree": 0}, "on_each_pair's_order": {"agree": 6, "disagree": 0}, "mean_difference": 8.18, "mean_absolute_difference_as_percent_of_the_mean_size": 2.1, "mean_absolute_difference_in_changes_between_members_as_percent_of_their_mean_size": 2.7}, "CCSD(T) against ωB97M-V": {"on_each_member's_sign": {"agree": 4, "disagree": 0}, "on_each_pair's_order": {"agree": 6, "disagree": 0}, "mean_difference": 10.7, "mean_absolute_difference_as_percent_of_the_mean_size": 2.8, "mean_absolute_difference_in_changes_between_members_as_percent_of_their_mean_size": 5.9}}}, {"quantity": "the length of the bond that breaks, in Å", "methods_and_checks": ["Relaxed in PBE0-D3(BJ), in the DFT code. On 33 measured gas-phase bond lengths, PBE0-D3(BJ) is off by a mean of 0.009 Å (0.5%), and passes the marks that were set beforehand."], "members": [{"member": "GeMe2(OH)2 (X = Me)", "PBE0-D3(BJ)": 1.929}, {"member": "GeF2(OH)2 (X = F)", "PBE0-D3(BJ)": 1.711}, {"member": "GeCl2(OH)2 (X = Cl)", "PBE0-D3(BJ)": 2.129}, {"member": "Ge(NMe2)2(OH)2 (X = NMe2, dimethylamido)", "PBE0-D3(BJ)": 1.799}]}]}